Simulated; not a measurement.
{"fragment": "SiCl2F", "formula": "SiCl2F", "covered_by": "F*, 12 in the cell, or 12.3 a nm²", "face": "CsCl-type RuSi(110)", "about": "Part of a network of reactions for the thermal atomic layer deposition of RuSi on itself. The slab was cut from the crystal at rev-vdW-DF2's lattice (a = 2.931 Å), and is 6.3 Å thick, with its lowest 50% of atoms held and Ru and Si outermost. In rev-vdW-DF2 it had the lowest surface energy of 8 endings of 5 low-index faces that aren't polar, each in its smallest cell, at chemical potentials midway between those of the film's equilibria with its two neighbouring solids. In rev-vdW-DF2's tests of this slab with Cl, CO and an adatom, a finer k-mesh than the energies' moved an energy of adsorption by up to 0.03 eV (1.5%), a wider cell (where the site was the same) by 0.02 eV (1.1%), and more held layers by 0.04 eV (2.2%), where the percentages are of those energies' mean size. The film is taken to be this form of the crystal, though it may grow in another, or be amorphous.", "method": "Plane-wave PAW DFT in our DFT code. rev-vdW-DF2 made the structures and vibrations, from starts that learned potentials proposed, and r²SCAN+rVV10, optB88-vdW and RPBE are single points on those structures. optB88-vdW is close kin to rev-vdW-DF2, so their agreement shows little. RPBE has no dispersion, so it binds large fragments too weakly, to the slab and to each other. A star marks what is adsorbed. Energies are electronic, with no zero-point energy unless they say so. PET-MAD ran with D3 dispersion. The slab is Ru32Si32, with its lowest 32 atoms held, in a cell of 0.97 nm² by 22.5 Å, with a dipole correction. Its k-mesh is 2×2 shifted for structures and 3×3 for energies, which are extrapolated from a Gaussian smearing of 0.2 eV. Each energy had a search for lower electronic states. rev-vdW-DF2's also tested for a magnet, and the other methods have spin only where it found one. In a bond or a structure the slab's atoms are marked (s) and the layer's (l), and z is from the slab's highest atom under the layer alone. Atoms count as bonded within 1.22 times the sum of their covalent radii plus 0.1 Å, and hollows of different stacking aren't told apart. Wavenumbers are with the slab held still, so by the reduced mass the stretch of a bond to one of its atoms is too low, by up to about half where that atom is much the lighter. The layer is held still too, so the stretch of a heavy atom's bond to one of its light atoms can be several times too low. The layer's copies are spectators, and whatever the equation names is added to them. Every structure has that same count, which stay whole on the slab but are arranged anew, and its energy is taken against the layer alone, as its own search arranged it, which needn't be the lowest way. What is added can squeeze the spectators into the rest of a small cell, which can cost more than on a wide face at this coverage. Only a metal atom that is added, bare or in a complex, may bond to spectators, and not if one of its ligands is their like. Any other bond to one counts as another species, and so as another step. Whether such a layer would form, or last at a process's temperature, isn't tested here.", "the_layer_alone_in_rev-vdW-DF2": {"copies_by_their_bonds": {"F to 1 Si": 10, "F to 1 Ru and 1 Si": 2}, "it_rebuilds_the_face": "It moves atoms of the slab by up to about 1.7 Å."}, "known_errors": ["Against 9 binding energies of H, O and small molecules on Ru, Rh and Ir, derived from measurements, the mean absolute error was 0.33 eV (29% of the mean size) in rev-vdW-DF2, 0.49 (43%) in r²SCAN+rVV10, 0.33 (29%) in optB88-vdW and 0.29 (25%) in RPBE. In rev-vdW-DF2, all of them were too strong. RPBE's error is mostly that of NH₃ and two alkanes, which it binds too weakly or not at all. In rev-vdW-DF2, 7 differences between them of over 0.2 eV (0.61 on average) were 25% off, and 100% had the right sign. So rev-vdW-DF2 missed our pass mark (0.2 eV and 25%, with differences under 50% off and 85% right in sign). Trends between faces are barely tested. No measured case had a halogen, a precursor or a large ligand, or was on Mo or a compound.", "That check is of clean faces. Among spectators only two values were checked, water's binding among O on Ru and CO's barrier to burning among O on Rh (with 0.44 of a layer, against the measured 0.5), and the mean absolute error was 0.18 eV (20% of the mean size) in rev-vdW-DF2, 0.33 (37%) in r²SCAN+rVV10, 0.18 (21%) in optB88-vdW and 0.27 (30%) in RPBE. These are too few for a pass.", "A lower arrangement may exist. A fragment that is no step's reactant has seldom had such a start.", "Of 161 random states and tops on covered faces, a search twice as long from another seed found one lower by over 0.1 eV for 29 (18%), by 1.12 eV at most, and only a higher one for 25. It found one for 1 of the 2 that had none.", "In 14 random cases with no spin in the narrower cells, VASP's r²SCAN+rVV10 gave the saddles' heights over their two ends within 0.008 eV of this program's on average (1.0% of their mean size), and 0.04 eV at worst."], "search": "The learned potential PET-MAD relaxed 128 starts, and then 64 changes to the lowest. Some were set aside, as a spectator rose out of contact with the slab (23 starts); it bonded to a spectator (18 starts); one of the slab's atoms left its site (12 starts); it broke up (5 starts). Another learned potential relaxed the lowest again. DFT relaxed 5 of the proposed structures.", "reaction": "HF(g) + SiH4(g) + 2 HCl(g) → SiCl2F* + 3.5 H2(g)", "its_energy_eV": {"covered": {"r²SCAN+rVV10": -4.0, "optB88-vdW": -3.69, "RPBE": -1.71, "signs": "agree"}, "clean": {"rev-vdW-DF2": -4.26, "r²SCAN+rVV10": -4.51, "optB88-vdW": -4.35, "RPBE": -3.11}}, "rise_from_the_clean_face_eV": {"r²SCAN+rVV10": 0.5, "optB88-vdW": 0.66, "RPBE": 1.4, "signs": "agree"}, "in_rev-vdW-DF2": {"bonded": "Si to 1 Ru and 1 Si; Cl to 1 Ru", "bonded_on_the_clean_face": "Si to 1 Ru; Cl to 1 Ru", "bonds_to_the_slab_Å": {"Si2–Ru(s)": [2.44], "Si2–Si(s)": [2.83], "Cl4–Ru(s)": [2.52]}, "own_bonds_Å": {"F1–Si2": 1.61, "Si2–Cl3": 2.04, "Si2–Cl4": 2.18}, "bader_charge_e": 0.03, "bader_charges_e": {"F1": -0.84, "Si2": 2.14, "Cl3": -0.67, "Cl4": -0.59}, "work_function_eV": {"the_layer_alone": 6.69, "with_it": 6.63}, "wavenumbers_cm-1": "84 98 118 131 175 185 212 262 311 405 546 819", "to_the_nearest_spectators_Å": ["F1–F(l) 2.67", "Cl4–F(l) 2.82", "F1–F(l) 2.87"], "structure_Å": "F1 0.00 0.00 1.71; Si2 -0.92 -1.14 1.03; Cl3 -1.98 -1.92 2.59; Cl4 0.68 -2.63 0.91; Si(s) -2.31 1.27 0.55; Ru(s) -1.88 -0.41 -1.09; Ru(s) 1.23 -2.72 -1.54; F(l) -1.01 2.25 0.69; F(l) 1.39 -5.23 0.09; F(l) 1.57 1.89 0.23"}, "doubts": ["Some of these results are doubtful; see the notes after them."], "notes_on_the_results": {"doubts": ["SiCl2F*, with the layer, moves an atom of the slab by about 2.24 Å, so it doesn't simply lie on the face as that was cut.", "In rev-vdW-DF2 2 of 5 starts of SiCl2F* didn't stay as they were. The lowest of those moved an atom of the surface by 2.3 Å, 0.40 eV above the given state."]}, "run_times": ["a search for a fragment's layers with the learned potential PET-MAD (84 atoms): 1,757 s on 16 vCPUs (AMD EPYC).", "anneals by molecular dynamics, and relaxations with a learned potential, and not DFT (76 atoms): 115 s on one shared H100.", "relaxations with a learned potential, and not DFT, 2 runs (76 to 80 atoms): 2 to 3 s each on one shared H100.", "rev-vdW-DF2 relaxation of a slab in our DFT code, 10 runs (76 to 80 atoms): 45 to 260 s each on 16 vCPUs (AMD EPYC, Intel Xeon).", "rev-vdW-DF2 single point on a slab in our DFT code, with a search for lower electronic states, 5 runs (76 to 80 atoms): 20 to 317 s each on 16 vCPUs (AMD EPYC, Intel Xeon).", "a search for a fragment's poses with the learned potential PET-MAD (68 atoms): 199 s on 16 vCPUs (AMD EPYC).", "a search for a fragment's poses among spectators with the learned potential PET-MAD (80 atoms): 1,079 s on 16 vCPUs (Intel Xeon).", "r²SCAN+rVV10 single point on a slab in our DFT code, with a search for lower electronic states, 3 runs (76 to 80 atoms): 74 to 138 s each on 16 vCPUs (AMD EPYC, Intel Xeon).", "optB88-vdW single point on a slab in our DFT code, with a search for lower electronic states, 3 runs (76 to 80 atoms): 39 to 50 s each on 16 vCPUs (AMD EPYC, Intel Xeon).", "RPBE single point on a slab in our DFT code, with a search for lower electronic states, 3 runs (76 to 80 atoms): 30 to 49 s each on 16 vCPUs (AMD EPYC, Intel Xeon).", "rev-vdW-DF2 force constants of an adsorbate by finite differences in our DFT code (80 atoms): 237 s on 16 vCPUs (Intel Xeon)."]}